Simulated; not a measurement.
{"formula": "Pr2ScRhO6", "space_group": "P2_1/c", "property": "refractive index and optical absorption", "method": {"name": "r²SCAN by independent particles, moved to HSE06's gap, without excitons, local fields, phonons or spin–orbit coupling", "program": "our DFT code", "known_error": "We have no test with 4f electrons held in the core, and in our tests on 54 other crystals with direct gaps over 1.2 eV, it missed the refractive index measured below the gap by 3% on average."}, "notes": ["The 4f electrons of Pr are held in the core, so every transition from or to them is missing, and the real crystal can absorb light below these onsets.", "If this gap lies between the filled and the empty d levels of Rh, excitations within that shell can absorb light far below it.", "The onsets share the error of HSE06's gap. In our tests on 13 compounds of Ru, Rh or Os without moments, to which it gave under 2.3 eV, HSE06's gap was always wider than the measured one, by 0.35 eV on average.", "The remaining notes are on the crystal's structure and ground state.", "Pr is calculated as trivalent, with its 4f electrons held in the core, so their moment and levels are left out. Its PAW file is pslibrary's, regenerated with an added f projector that was set by agreement with VASP.", "Pr's filled 4f level can really lie above the anions' bands, and narrow the gap greatly.", "The gap in r²SCAN is usually too narrow, unless a real 4f level lies inside it."], "values": {"refractive_index_at_long_wavelengths": 2.19, "electronic_permittivity": 4.79, "refractive_index_at_589_nm": 2.25, "refractive_index_at_589_nm_by_polarisation": {"nearly perpendicular to the ab plane": 2.22, "at 5° from a": 2.25, "along b": 2.26}, "birefringence_at_long_wavelengths": 0.035, "birefringence_at_589_nm": 0.039, "abbe_number": 30, "onset_of_direct_absorption_at_1_per_μm_eV": 3.85, "onset_above_band_gap_eV": 0.24, "onset_of_direct_absorption_at_10_per_μm_eV": 4.37, "direct_absorption_at_589_nm_per_μm": 0, "efficiency_of_an_ideal_solar_cell_0.5_μm_thick_by_direct_absorption_percent": 0.2}, "structure": {"cell": {"a": 5.547, "b": 5.757, "c": 9.641, "beta": 124.56}, "sites": [["Pr", "4e", 0.2656, 0.0569, 0.7505], ["Sc", "2a", 0, 0, 0], ["Rh", "2d", 0.5, 0, 0.5], ["O", "4e", 0.1574, 0.0285, 0.2521], ["O", "4e", 0.2534, 0.7041, 0.0498], ["O", "4e", 0.3498, 0.2053, 0.0491]], "relaxed_in": "r²SCAN", "starting_structure": "a calculated one from the Alexandria database"}, "ground_state": {"method": "r²SCAN", "program": "our DFT code", "energy_above_hull_meV_per_atom": 0, "magnetic_order_without_4f_moments": "none"}, "notes_on_the_results": {"notes": ["Every transition is moved up by 1.51 eV, which makes the least direct gap 3.68 eV, as in HSE06. The band gap in HSE06 is 3.61 eV, and without phonons nothing is absorbed between the two.", "The transition across r²SCAN's least direct gap, at Γ, is forbidden or nearly so: its Kane energy 2|p|²/m is under 0.01 eV. The first transition at that point whose mean Kane energy is 1 eV or more lies 1.80 eV higher.", "Some polarisation reaches 1 per μm at 3.81 eV, and at 3.93 eV all of them do, a spread of 0.12 eV. The first polarisation lies perpendicular to the ab plane and the last at 4° from a, 88° apart.", "Up to 11 eV, the mean ε₂, smoothed by 0.1 eV, has peaks of 1.3 at 4.5 eV, 6.0 at 6.4 eV and 7.9 at 8.4 eV."]}, "run_times": {"this_property": ["Our DFT code, HSE06 single point with band energies (20 atoms, 36 k-points, bands at 7 k-points): 3.3 min on 16 vCPUs (Intel Xeon).", "Our DFT code, r²SCAN single point with independent-particle optics, 2 runs (20 atoms, 72 k-points): 18 s (1 k-point for the optics, 68 empty bands) and 4.5 min (97 empty bands, k·p interpolation between the k-points) on 4 vCPUs (AMD EPYC).", "Together these used 72 vCPU-minutes."]}}